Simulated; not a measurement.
{"formula": "Mn6O7F5", "space_group": "P1", "property": "relaxed structure and formation energy", "method": {"name": "r²SCAN+U (U = 1.7 eV on Mn)", "program": "dft", "known_error": "On oxides and halides with a U in our tests, it missed measured formation enthalpies by 0.03 eV per atom and volumes by 1% on average. Its competing phases and elements may have used any of our builds. Put on one zero, their energies agreed within 0.13 meV per atom in nine of ten, but about one magnetic run in fifty ended in another state."}, "notes": ["A learned potential took the relaxation's first steps, and DFT finished it. No distortion of lower symmetry was looked for, except any that an order of spins or orbitals brings, so the crystal may be unstable against one.", "The hull is built from a list of measured and predicted phases of these elements, in the same method. Most of those were relaxed by a learned potential and then loosely by DFT, which in a few left the potential's cell as it was.", "The energies of the metals with a U, and of O₂, F₂ and Cl₂, each have a shift that is fitted to measured formation enthalpies.", "In our tests on fluorides of Cr and Co, the method favoured the metal's higher valence by about 0.2 eV per metal atom, which bears on the energy above the hull.", "A label such as Mn1 counts that element's sites, in the structure's order.", "The formation energy is relative to Mn's fitted energy, O₂'s fitted energy and F₂'s fitted energy.", "In our tests on oxides, the gap in r²SCAN with a U missed measured ones by 0.5 eV on average, and was about as often too wide as too narrow.", "r²SCAN+U can choose the wrong magnetic order, or give one to a crystal that really has none."], "caution": "Some of these results are doubtful; see the notes after them.", "values": {"formation_energy_eV_per_atom": -2.257, "energy_above_hull_meV_per_atom": 44, "band_gap_eV": 0.7, "gap_is_direct": false, "least_direct_gap_eV": 0.75, "density_g_per_cm3": 4.56, "volume_Å3_per_atom": 10.87, "magnetic_order": "ferrimagnetic", "kind_of_order_is_decided_in_this_method": true, "net_moment_μB_per_formula_unit": 15.0, "dimensions_of_bonding": 3, "is_polar": true, "nearest_neighbours_Å": {"Mn–O": 1.79, "Mn–F": 1.93}, "neighbours": {"Mn1 and Mn2": "3 O at 1.90 to 1.93 Å and 3 F at 1.97 to 2.14 Å [MnO₃F₃ octahedron, angles 78 to 104°]", "Mn3": "4 O at 1.91 to 1.94 Å and 2 F at 2.10 and 2.17 Å [MnO₄F₂ octahedron, uneven bonds, angles 78 to 104°]", "Mn4": "4 O at 1.89 to 2.12 Å and 2 F at 2.03 and 2.26 Å [MnO₄F₂ octahedron, uneven bonds, angles 77 to 103°]", "Mn5": "4 O at 1.88 to 2.14 Å and 2 F at 2.03 and 2.49 Å [MnO₄F₂ octahedron, uneven bonds, angles 77 to 105°]", "Mn6": "3 O (1 at 1.79 and 2 at 1.81 Å) and 3 F (1 at 1.93, 1 at 1.96 and 1 at 1.99 Å) [MnO₃F₃ octahedron, angles 84 to 99°]", "O1, O2 and O3": "3 Mn at 1.89 to 1.94 Å", "O4": "3 Mn (1 at 1.88, 1 at 1.91 and 1 at 1.92 Å)", "O5": "3 Mn (1 at 1.79, 1 at 1.90 and 1 at 1.93 Å)", "O6": "3 Mn (1 at 1.81, 1 at 1.93 and 1 at 2.12 Å)", "O7": "3 Mn (1 at 1.81, 1 at 1.90 and 1 at 2.14 Å, the nearest two 103° apart)", "F1": "3 Mn (1 at 1.97, 1 at 2.02 and 1 at 2.49 Å, the nearest two 102° apart)", "F2 and F5": "3 Mn at 1.93 to 2.17 Å", "F3": "3 Mn (1 at 1.96, 1 at 2.14 and 1 at 2.26 Å)", "F4": "3 Mn (1 at 1.99 and 2 at 2.03 Å)"}, "shortest_distances_of_other_pairs_Å": {"Mn–Mn": 2.89}, "lowest_mixture_of_other_formulas": [{"formula": "MnO2", "space_group": "P4_2/mnm", "share_of_atoms": 0.583, "formation_energy_eV_per_atom": -1.836, "structure_is_from": "the Materials Project"}, {"formula": "MnF2", "space_group": "P4_2/mnm", "share_of_atoms": 0.417, "formation_energy_eV_per_atom": -2.953, "structure_is_from": "the Materials Project"}], "energy_above_that_mixture_meV_per_atom": 44}, "structure": {"cell": {"a": 4.691, "b": 5.556, "c": 7.595, "alpha": 83.97, "beta": 85.81, "gamma": 84.75}, "sites": [["Mn", "1a", 0, 0, 0], ["Mn", "1a", 0.0004, 0.6592, 0.352], ["Mn", "1a", 0.5036, 0.5034, 0.0156], ["Mn", "1a", 0.5356, 0.8453, 0.6894], ["Mn", "1a", 0.5449, 0.1863, 0.3419], ["Mn", "1a", 0.9811, 0.3467, 0.6824], ["O", "1a", 0.3176, 0.4631, 0.2481], ["O", "1a", 0.3254, 0.81, 0.9119], ["O", "1a", 0.7006, 0.8757, 0.4501], ["O", "1a", 0.7024, 0.2037, 0.1071], ["O", "1a", 0.7129, 0.5446, 0.7875], ["O", "1a", 0.8321, 0.0676, 0.7743], ["O", "1a", 0.83, 0.3829, 0.4677], ["F", "1a", 0.1746, 0.9505, 0.2374], ["F", "1a", 0.2013, 0.3141, 0.8904], ["F", "1a", 0.2034, 0.623, 0.598], ["F", "1a", 0.3138, 0.1483, 0.5782], ["F", "1a", 0.8154, 0.6955, 0.1126]], "relaxed_in": "r²SCAN+U (U = 1.7 eV on Mn)", "before_relaxation": {"source": "a calculated one from the Materials Project", "space_group": "P1", "cell": {"a": 4.725, "b": 5.613, "c": 7.725, "alpha": 84.83, "beta": 86.08, "gamma": 85.84}, "sites": [["Mn", "1a", 0, 0, 0], ["Mn", "1a", 0.0047, 0.6612, 0.3514], ["Mn", "1a", 0.5015, 0.5003, 0.0133], ["Mn", "1a", 0.5339, 0.8457, 0.688], ["Mn", "1a", 0.5421, 0.1841, 0.3413], ["Mn", "1a", 0.9743, 0.3418, 0.6788], ["O", "1a", 0.3183, 0.4618, 0.2462], ["O", "1a", 0.3226, 0.8075, 0.9116], ["O", "1a", 0.6991, 0.8765, 0.4493], ["O", "1a", 0.7084, 0.206, 0.1072], ["O", "1a", 0.7096, 0.5423, 0.7875], ["O", "1a", 0.8205, 0.0575, 0.7724], ["O", "1a", 0.8253, 0.3834, 0.4617], ["F", "1a", 0.1843, 0.9532, 0.2405], ["F", "1a", 0.1962, 0.3064, 0.891], ["F", "1a", 0.2047, 0.626, 0.5952], ["F", "1a", 0.3079, 0.1466, 0.5738], ["F", "1a", 0.8155, 0.7024, 0.1123]]}}, "notes_on_the_results": {"notes": ["Through their 3 O and 3 F, Mn1, Mn2 and Mn6 each share edges with 2 Mn, and corners with 8 Mn (Mn–O/F–Mn 122 to 141°). Through their 4 O and 2 F, Mn3 to Mn5 each share edges with 2 Mn, and corners with 8 Mn (Mn–O/F–Mn 122 to 141°).", "Another structure of this formula, one from the Materials Project in space group Cm, lies 18 meV per atom below the crystal. That structure has a formation energy of −2.275 eV per atom and 11.0 Å³ per atom, and is listed with 18 atoms in its primitive cell. On its own mesh of k-points, that structure's gap is 1.6 eV in r²SCAN+U (a full calculation may find another magnetic order, and a gap that differs by about 1 eV).", "Occupations of the d shells' natural orbitals, out of 1 for each spin, with U = 1.7 eV on Mn: Mn1, majority 0.99 × 3, 0.98, 0.46 and minority 0.23, 0.12, 0.09, 0.07, 0.04; Mn2, majority 0.99 × 3, 0.98, 0.47 and minority 0.23, 0.13, 0.09, 0.06, 0.04; Mn3, majority 0.99 × 3, 0.98, 0.43 and minority 0.25, 0.12, 0.09, 0.07 × 2; Mn4, majority 0.99 × 3, 0.96, 0.47 and minority 0.23, 0.12, 0.09, 0.07, 0.06. Other sites are left out.", "The electrons with a U may settle in several states, and this is the lowest that a search found in this cell.", "The band gap is indirect, from the zone-boundary point k = (0, 0.5, 0) to the zone-boundary point k = (0, 0, 0.5). Both edges of the gap belong to the majority spin. The least direct gap within one spin lies at the zone-boundary point k = (0.5, 0.5, 0.5). Here k is in the reciprocal axes of the conventional cell."]}, "run_times": {"relaxation_and_ground_state": ["The learned potential PET-OMat, first guess at the structure, which DFT may not use (18 atoms): 14 s on 4 vCPUs (AMD EPYC).", "r²SCAN+U single point, 55 runs (spin-polarised): from 6 s (18 atoms, 48 k-points) to 84 s (18 atoms, 216 k-points) on 16 vCPUs, summing to 28 min.", "r²SCAN+U single point, 2 runs (18 atoms, 32 k-points, spin-polarised, light settings): 36 to 39 s each on 4 vCPUs (Intel Xeon).", "r²SCAN+U search for the lowest filling of the orbitals, 2 runs (18 atoms, 18 k-points, spin-polarised, light settings): 60 s to 2.7 min each on 4 vCPUs (Intel Xeon).", "r²SCAN+U relaxation, 10 runs (spin-polarised): from 31 s (18 atoms, 96 k-points, 9 steps) to 64 s (18 atoms, 96 k-points, 7 steps) on 16 vCPUs, summing to 8.2 min.", "r²SCAN+U single point with band energies, 3 runs (18 atoms, 216 k-points, spin-polarised): from 53 s (bands at 337 k-points) to 93 s (bands at 51 k-points) on 16 vCPUs, summing to 3.8 min.", "Together these used 11 vCPU-hours."]}}